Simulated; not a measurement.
{"step": "Ti(NH2)I4* → TiI4* + NH2*", "face": "TiN(100)", "about": "Part of a network of reactions for the thermal atomic layer deposition of TiN on itself. The slab was cut from the crystal at rev-vdW-DF2's lattice (a = 4.230 Å), and is 6.4 Å thick, with its lowest 50% of atoms held and N and Ti outermost. In rev-vdW-DF2 it had the lowest surface energy of 6 endings with the film's own formula, of 6 low-index faces that aren't polar, each in its smallest cell. In rev-vdW-DF2's tests of this slab with Cl, CO and an adatom, a finer k-mesh than the energies' moved an energy of adsorption by up to 0.03 eV (1.4%), a wider cell (where the site was the same) by 0.010 eV (0.5%), and more held layers by 0.12 eV (6.2%), where the percentages are of those energies' mean size. Its low work function can bring the program's warning of density in the vacuum, but 7.5 Å more vacuum moved the energies of NH₃, NH₂ and Br by under 0.001 eV (0.1% of their binding). Vibrations are taken on a rigid slab, so by the reduced mass the stretch of a bond to one of its N, other than H's, can be a quarter or more too low.", "method": "Plane-wave PAW DFT in our DFT code. rev-vdW-DF2 made the structures and vibrations, from starts that learned potentials proposed, and r²SCAN+rVV10, optB88-vdW and RPBE are single points on those structures. optB88-vdW is close kin to rev-vdW-DF2, so their agreement shows little, and RPBE has no dispersion, so it binds large fragments too weakly. A star marks what is adsorbed. Each fragment is alone in its cell on a clean face, where a film that grows is crowded and rough. Energies are electronic, with no zero-point energy unless they say so. The slab is Ti48N48, with its lowest 48 atoms held, in a cell of 1.07 nm² by 25 Å, with a dipole correction. Its k-mesh is 2×2 shifted for structures and 3×3 for energies, which are extrapolated from a Gaussian smearing of 0.2 eV. Each energy had a search for lower electronic states. rev-vdW-DF2's also tested for a magnet, and the other methods have spin only where it found one. Wavenumbers are with the slab held still, so by the reduced mass the stretch of a bond to one of its atoms is too low, by up to about half where that atom is much the lighter. Reactants and products are each at their lowest found, and apart, from runs that aren't among those timed here. For a metal complex that any cycle doses, a whole silane, H2, O2, O3 and N2O, that is only among the forms in which it lands from the gas. Atoms count as bonded within 1.22 times the sum of their covalent radii plus 0.1 Å, and hollows of different stacking aren't told apart.", "search": "The learned potential PET-MAD began 18 scans and 40 guesses with the bonds half made, and refined the lowest, which it also tried at 24 other places. Another learned potential climbed from 32 copies of the lowest tops. DFT tried 1 of the lowest paths, and a lower one may exist. Moves between sites and conformers are taken to be faster than the step. One calculator jumped between all these structures, which is the likely cause of any warning on its trajectory's energy.", "known_errors": ["Against 15 barriers of small molecules on Ru, Rh, Ir and NiAl, derived from measurements (three are those of functionals that match molecular beams, one of them RPBE), the mean absolute error was 0.41 eV (46% of the mean size) in rev-vdW-DF2, 0.50 (55%) in r²SCAN+rVV10, 0.35 (39%) in optB88-vdW and 0.16 (18%) in RPBE. On average rev-vdW-DF2 put the 7 from the gas 0.56 eV (77%) too low, the 5 splittings on the surface 0.29 eV (31%) too low and the 3 recombinations 0.28 eV (22%) too high. In rev-vdW-DF2, 29 differences between them of over 0.2 eV (0.87 on average) were 58% off, and 86% had the right sign. So rev-vdW-DF2 missed our pass mark (0.2 eV and 25%, with differences under 50% off and 85% right in sign). RPBE met it. Trends between faces are barely tested. No measured case had a halogen, a precursor or a large ligand, or was on Mo or a silicide.", "In all 26 whole reactions that were checked against tabulated enthalpies (of metal halides, carbonyls and RuO₄), all four methods put the way from the gaseous precursor to the film too far uphill, by a mean 1.6 to 1.9 eV a molecule (47% to 57% of the mean size). Their spread doesn't show this error, and how it's shared among the steps is unknown.", "A random 162 steps were searched again on PET-MAD alone, about three times as hard and from another seed. In rev-vdW-DF2 its top was over 0.1 eV lower (about 14% of a typical barrier) in 24, and that much higher in 11. Only 10 of the lower ones were converged saddles that lead to the products, and those were at most 0.5 eV lower.", "As a test of the program alone, VASP made r²SCAN+rVV10 single points on the same structures for 1099 steps of smaller fragments without spin. Its barriers differed from our DFT code's by a mean 0.004 eV (0.6% of their mean size), and by at most 0.03."], "outcome": "The top is a saddle that was converged on DFT's forces, with a negative curvature along its mode. DFT relaxations from its two sides gave the structures before and after it. Those could stop at 0.05 eV/Å, so either may be a shelf and no true minimum.", "top_above_the_reactants_eV": {"rev-vdW-DF2": 1.11, "r²SCAN+rVV10": 1.09, "optB88-vdW": 1.09, "RPBE": 1.12, "range": "0.03 eV, 3% of their mean size (0.02 eV without RPBE)"}, "reaction_energy_eV": {"rev-vdW-DF2": 1.85, "r²SCAN+rVV10": 1.66, "optB88-vdW": 1.73, "RPBE": 1.05, "range": "0.80 eV, 51% of their mean size (0.19 eV without RPBE)", "signs": "agree"}, "rates": {"about": "By transition-state theory, at kT/h over the highest in free energy of the top and the two sides, with no tunnelling, diffusion or count of equivalent paths. Where two fragments meet, a constant is per site, and is to be multiplied by both coverages. The adsorbate's atoms vibrate harmonically on a rigid slab, with imaginary modes and those under 50 cm⁻¹ raised to that, which understates the entropy of what is loosely bound.", "°C": [200, 300, 400], "forward": {"rev-vdW-DF2_zero_point_change_to_the_top_eV": -0.01, "rev-vdW-DF2_prefactor_over_the_top_at_300_°C_per_s": "3.8e+12", "log10_rate_constant_per_s": {"rev-vdW-DF2": [-4.6, -1.1, 1.4], "r²SCAN+rVV10": [-2.5, 0.6, 2.8], "optB88-vdW": [-3.3, 0.0, 2.3], "RPBE": [0.7, 2.8, 4.3], "range": [5.3, 3.9, 2.9], "range_without_RPBE": [2.1, 1.7, 1.4]}}, "backward": {"rev-vdW-DF2_zero_point_change_to_the_top_eV": 0.05, "rev-vdW-DF2_prefactor_over_the_top_at_300_°C_per_s": "9.5e+10", "log10_rate_constant_per_s": {"rev-vdW-DF2": [13.0, 13.1, 13.1], "r²SCAN+rVV10": [13.0, 13.1, 13.1], "optB88-vdW": [13.0, 13.1, 13.1], "RPBE": [9.8, 9.9, 10.0], "range": [3.2, 3.2, 3.1], "range_without_RPBE": [0.0, 0.0, 0.0]}}}, "in_rev-vdW-DF2": {"apart": {"Ti(NH2)I4*": "Ti to 1 N and 4 Ti; I to 1 Ti (×3); N to 1 Ti", "TiI4*": "I to 1 Ti (×3)", "NH2*": "N to 1 Ti"}, "along_the_path": {"before": {"eV_against_the_top_on_the_structures_mesh": -1.12, "parting_Ti1–N6_Å": 2.08, "bonded": "Ti to 1 N and 4 Ti; I to 1 Ti (×3); N to 1 Ti"}, "top": {"eV_against_the_top_on_the_structures_mesh": 0.0, "parting_Ti1–N6_Å": 2.94, "bonded": "Ti to 1 N and 4 Ti; I to 1 Ti (×3); N to 2 Ti"}, "after": {"eV_against_the_top_on_the_structures_mesh": -1.01, "parting_Ti1–N6_Å": 5.12, "bonded": "Ti to 1 N and 4 Ti; I to 1 Ti (×4); N to 1 Ti"}}, "at_the_top": {"bonds_to_the_slab_Å": {"Ti1–N(s)": [2.12], "Ti1–Ti(s)": [3.0, 3.15, 3.22, 3.3], "I2–Ti(s)": [2.84], "I4–Ti(s)": [2.8], "I5–Ti(s)": [2.85], "N6–Ti(s)": [2.15, 2.42]}, "own_bonds_Å": {"Ti1–I2": 2.81, "Ti1–I3": 2.75, "Ti1–I4": 2.81, "Ti1–I5": 2.78, "N6–H7": 1.03, "N6–H8": 1.03}, "bader_charge_e": -1.12, "bader_charges_e": {"Ti1": 1.49, "I2": -0.51, "I3": -0.53, "I4": -0.51, "I5": -0.51, "N6": -1.24, "H7": 0.34, "H8": 0.34}, "work_function_eV": {"clean": 3.17, "with_it": 5.08}, "d_band_centre_of_the_bonded_atoms_when_clean_eV": 0.79, "moment_of_the_cell_μB": 0.39, "largest_move_of_a_slab_atom_Å": 0.21, "wavenumbers_cm-1": "130i 30 32 37 45 73 81 85 89 98 104 110 117 186 213 248 256 412 571 721 774 1480 3323 3414", "structure_Å": "Ti1 0.00 0.00 2.30; I2 -0.77 2.67 2.73; I3 1.14 0.23 4.80; I4 0.55 -2.72 2.73; I5 -2.65 -0.64 2.84; N6 2.53 1.40 1.80; H7 3.19 0.95 2.45; H8 1.93 2.01 2.37; Ti(s) -0.66 2.01 -0.03; Ti(s) 1.93 0.34 0.03; Ti(s) -2.31 -0.56 0.01; Ti(s) 0.22 -2.24 0.00; N(s) -0.18 -0.10 0.20; Ti(s) 3.47 2.71 0.00"}}, "notes": ["TiI4* is taken as it lands from the gas, with no full bond from its Ti to the slab. A form with one may be much lower, and may be the one in which it lands on another face.", "In rev-vdW-DF2, r²SCAN+rVV10, optB88-vdW the top lies below the reactants or the products, so the barrier is only the rise to the higher of those."], "notes_on_the_results": {"doubts": ["The minimum just after the top lies 1.64 eV below the products apart, so the way back from there is that much higher."]}, "run_times": ["a search for a fragment's poses with the learned potential PET-MAD (104 atoms): 444 s on 16 vCPUs (AMD EPYC).", "a search for a step's saddles with the learned potential PET-MAD (104 atoms): 2,048 s on 16 vCPUs (Intel Xeon).", "rev-vdW-DF2 search for a saddle and its ends in our DFT code, with the learned potential PET-MAD choosing the steps (104 atoms): 1,049 s on 16 vCPUs (AMD EPYC).", "rev-vdW-DF2 relaxation of a slab in our DFT code (96 atoms): 72 s on 16 vCPUs (Intel Xeon).", "rev-vdW-DF2 single point on a slab in our DFT code, with a search for lower electronic states, 2 runs (96 atoms): 53 to 339 s each on 16 vCPUs (AMD EPYC, Intel Xeon).", "r²SCAN+rVV10 single point on a slab in our DFT code, with a search for lower electronic states (96 atoms): 141 s on 16 vCPUs (AMD EPYC).", "optB88-vdW single point on a slab in our DFT code, with a search for lower electronic states (96 atoms): 53 s on 16 vCPUs (AMD EPYC).", "RPBE single point on a slab in our DFT code, with a search for lower electronic states (96 atoms): 125 s on 16 vCPUs (Intel Xeon).", "searches for saddles and their ends with a learned potential, and not DFT (104 atoms): 20 s on one shared H100.", "rev-vdW-DF2 single point on a slab in our DFT code, with a search for lower electronic states (104 atoms): 250 s on 32 vCPUs (Intel Xeon).", "r²SCAN+rVV10 single point on a slab in our DFT code, with a search for lower electronic states (104 atoms): 478 s on 32 vCPUs (Intel Xeon).", "optB88-vdW single point on a slab in our DFT code, with a search for lower electronic states (104 atoms): 407 s on 32 vCPUs (Intel Xeon).", "RPBE single point on a slab in our DFT code, with a search for lower electronic states (104 atoms): 288 s on 32 vCPUs (Intel Xeon).", "rev-vdW-DF2 force constants of an adsorbate by finite differences in our DFT code, 2 runs (104 atoms): 867 to 1,391 s each on 16 vCPUs (AMD EPYC, Intel Xeon)."]}